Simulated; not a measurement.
{"formula": "RhH2F6", "space_group": "C2/c", "property": "magnetic ground state among collinear orders", "method": {"name": "r²SCAN+rVV10", "program": "dft", "known_error": "On insulators without a U in our tests, it told rightly whether a magnet has a net moment or is an antiferromagnet in 124 of 135, missed measured ordered moments by 0.4 μB on average, and gave an order to 9 of 22 that really have none. Its competing phases and elements may have used any of our builds. Put on one zero, their energies agreed within 0.13 meV per atom in nine of ten, but about one magnetic run in fifty ended in another state."}, "notes": ["The moments are spins alone, and a site's is that within a sphere whose radius is about 0.4 of its atom's shortest bond. That holds only a third to three quarters of a 4d or 5d ion's spin.", "A label such as F2 counts that element's sites, in the structure's order.", "Without a U, the gap in r²SCAN+rVV10 of a compound with moments on an open d shell can be several times too narrow."], "caution": "Some of these results are doubtful; see the notes after them.", "structure": {"cell": {"a": 9.557, "b": 8.408, "c": 5.04, "beta": 97.51}, "sites": [["Rh", "4e", 0, 0.0965, 0.25], ["H", "8f", 0.1336, 0.4762, 0.803], ["F", "8f", 0.1081, 0.081, 0.6112], ["F", "8f", 0.1178, 0.2421, 0.1254], ["F", "8f", 0.1365, 0.4354, 0.6296]], "relaxed_in": "r²SCAN+rVV10", "starting_structure": "a calculated one from the Alexandria database"}, "values": {"magnetic_order": "ferromagnetic", "kind_of_order_is_decided_in_this_method": false, "net_moment_μB_per_formula_unit": 1.0, "magnetisation_T": 0.12, "site_moments_μB": {"Rh": 0.5, "F2": 0.13}, "list_of_orders": [{"order": "spins opposed in none of the Rh–Rh pairs at 3.00 Å and all at 5.72 Å", "energy_meV_per_magnetic_atom": 0.0}, {"order": "parallel spins", "energy_meV_per_magnetic_atom": 0}, {"order": "spins opposed in none of the Rh–Rh pairs at 3.00 Å and half at 5.72 Å", "energy_meV_per_magnetic_atom": 0.0}, {"order": "spins opposed in half of the Rh–Rh pairs at 3.00 Å and all at 5.72 Å", "energy_meV_per_magnetic_atom": 0.0}, {"order": "spins opposed in all of the Rh–Rh pairs at 3.00 Å and none at 5.72 Å", "energy_meV_per_magnetic_atom": 0.2}]}, "ground_state": {"method": "r²SCAN+rVV10", "program": "dft", "energy_above_hull_meV_per_atom": 51}, "notes_on_the_results": {"notes": ["By their coarse meshes of k-points, the list's energies can be several meV off.", "The lowest orders that were compared lie within 1 meV per magnetic atom of each other, so in this method the crystal would order only below about 10 K, if at all, unless other pairs of spins couple more strongly.", "The magnetic order is undecided, since the lowest states are too close to rank with confidence. One of them has opposed spins and no net moment, and the values are for another.", "This is the lowest state found from 11 collinear starts. The list's distances and energies, per Rh, are from rougher runs with fewer k-points, on the structure relaxed from parallel spins. With the full k-points, and relaxed only where that promised a gain, the best other state lies within 0.1 meV per Rh of it. In the rougher runs, an opposed order at +0.3 meV per Rh has a gap in r²SCAN+rVV10 that is 0.12 eV wider than parallel spins'. The list leaves out further states, from 0.0 up.", "The ground state leaves out spin–orbit coupling, which is strong on Rh, and can change or remove the moments, and with them the order and any gap."]}}